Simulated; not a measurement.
{"material": "amorphous Zr₀.₉Zn₀.₁O₁.₉ on GaN", "family": "amorphous insulators on GaN and silicon carbide", "design": {"channel": "GaN", "host": "Zr", "guest": "Zn", "share": 0.1, "nitrogen": 0}, "what": "one periodic stack of amorphous Zr₀.₉Zn₀.₁O₁.₉ and GaN(0001), with two interfaces", "formula": "Ga120Zn4Zr33H18N120O79", "method": "Quenched from the melt with the learned potential PET-MAD, and partly relaxed in r²SCAN with the channel's inner planes held. The barriers use this stack's line-up, HSE06 edges for the channel, and dielectric-dependent PBE0 edges for the vibrating glass. The channel is two mirrored halves, whose backs are capped with hydrogen and face each other across a gap.", "check_against_measurements": {"summary": "Barriers for holes were compared with 18 photoemission values from three groups, mostly of simple oxides on GaN. A change of insulator within one group's values was 0.63 eV off, against 1.03 eV for predicting no change, but among the metal oxides alone it was hardly better than predicting no change. Barriers for electrons failed the same check (1.6 eV off, no better than no change), and oxynitrides, the interface's own dipole and the other properties are unchecked.", "properties": {"barrier for holes": {"bar": "missed, with an error in a change of 0.63 eV, where 0.5 was allowed and predicting no change gives 1.03", "least_change_taken_as_resolved": "0.65 eV"}}, "failed": {"barrier for electrons": "an error in a change of 1.63 eV, against a bar of 0.50 and 1.60 for predicting no change"}}, "known_limit": "Against 12 measured cases on GaN and SiC, ten of this method's conduction edges were within about 0.8 eV, as often high as low. MgO's was about 3 eV too low, and that of an oxide of Al and Ti 1.5 eV too high. So a change in the barrier for electrons between insulators was no better than predicting none.", "caveats": ["By our own rule, a cell is partly crystallised if its cations' strongest Bragg peak is over half a perfect crystal's. Glassy ones have 0.15 to 0.4 of it, and some lie between.", "The hybrid's gaps of these glasses can miss those of real films by about 2 eV either way. Silica's is 9.9 eV against a measured 8.9 (Afanas'ev and Stesmans, 2000), and MgO's barriers on GaN are 2.3 eV for holes and 0.1 for electrons, against a measured 1.2 and 2.8 (Supardan and colleagues, 2019)."], "against_photoemission": "This very pair wasn't compared. In the check's ZrO₂ on GaN, the insulator's conduction edge over the channel's valence edge is 0.32 eV below one group's measured value, and the barrier for holes is 0.75 eV above one group's measured value. This design may miss by another amount.", "quench_ps": 13.8, "partly_crystallised": false, "strongest_bragg_peak_of_the_cations": 0.399, "barriers_ev": {"electrons": 1.352, "holes": 1.032}, "r2scan_gap_at_one_k_point_ev": 2.418, "largest_force_left_ev_angstrom": 0.045, "structure_from_learned_potential": {"lattice_angstrom": [[9.567, 5.524, 0.0], [-9.567, 5.524, 0.0], [0.0, 0.0, 44.541]], "sites_fractional": [["Ga", 0.0014, 0.4962, 0.6309], ["Ga", 0.1684, 0.8303, 0.6315], ["Ga", 0.0048, 0.0013, 0.6291], ["Ga", 0.1694, 0.3296, 0.6301], ["Ga", 0.3299, 0.6588, 0.6297], ["Ga", 0.3365, 0.1656, 0.6309], ["Ga", 0.5016, 0.5007, 0.63], ["Ga", 0.6696, 0.8337, 0.6288], ["Ga", 0.5064, 0.0011, 0.6279], ["Ga", 0.6681, 0.3339, 0.6296], ["Ga", 0.8362, 0.6671, 0.63], ["Ga", 0.8365, 0.1653, 0.6293], ["N", 0.1664, 0.6641, 0.616], ["N", 0.3346, 0.9974, 0.6164], ["N", 0.171, 0.1656, 0.6153], ["N", 0.3341, 0.4961, 0.615], ["N", 0.499, 0.8285, 0.6159], ["N", 0.5017, 0.3336, 0.616], ["N", 0.6696, 0.666, 0.6154], ["N", 0.836, 0.9988, 0.615], ["N", 0.6704, 0.1691, 0.6145], ["N", 0.8362, 0.4998, 0.6163], ["N", 0.0044, 0.8331, 0.6159], ["N", 0.0036, 0.3327, 0.6157], ["Ga", 0.1665, 0.6664, 0.572], ["Ga", 0.3327, 0.9996, 0.5721], ["Ga", 0.1676, 0.1669, 0.5717], ["Ga", 0.3334, 0.4992, 0.5715], ["Ga", 0.4996, 0.8322, 0.5716], ["Ga", 0.5, 0.3333, 0.572], ["Ga", 0.667, 0.6662, 0.5716], ["Ga", 0.8338, 1.0, 0.5714], ["Ga", 0.6675, 0.1675, 0.5712], ["Ga", 0.8339, 0.5, 0.572], ["Ga", 0.0009, 0.8333, 0.5719], ["Ga", 0.0008, 0.3336, 0.5719], ["N", 0.0, 0.5, 0.5572], ["N", 0.1667, 0.8333, 0.5572], ["N", 0.0, 0.0, 0.5572], ["N", 0.1667, 0.3333, 0.5572], ["N", 0.3333, 0.6667, 0.5572], ["N", 0.3333, 0.1667, 0.5572], ["N", 0.5, 0.5, 0.5572], ["N", 0.6667, 0.8333, 0.5572], ["N", 0.5, 0.0, 0.5572], ["N", 0.6667, 0.3333, 0.5572], ["N", 0.8333, 0.6667, 0.5572], ["N", 0.8333, 0.1667, 0.5572], ["Ga", 0.0, 0.5, 0.5133], ["Ga", 0.1667, 0.8333, 0.5133], ["Ga", 0.0, 0.0, 0.5133], ["Ga", 0.1667, 0.3333, 0.5133], ["Ga", 0.3333, 0.6667, 0.5133], ["Ga", 0.3333, 0.1667, 0.5133], ["Ga", 0.5, 0.5, 0.5133], ["Ga", 0.6667, 0.8333, 0.5133], ["Ga", 0.5, 0.0, 0.5133], ["Ga", 0.6667, 0.3333, 0.5133], ["Ga", 0.8333, 0.6667, 0.5133], ["Ga", 0.8333, 0.1667, 0.5133], ["N", 0.1667, 0.6667, 0.4989], ["N", 0.3333, 1.0, 0.4989], ["N", 0.1667, 0.1667, 0.4989], ["N", 0.3333, 0.5, 0.4989], ["N", 0.5, 0.8333, 0.4989], ["N", 0.5, 0.3333, 0.4989], ["N", 0.6667, 0.6667, 0.4989], ["N", 0.8333, 1.0, 0.4989], ["N", 0.6667, 0.1667, 0.4989], ["N", 0.8333, 0.5, 0.4989], ["N", 0.0, 0.8333, 0.4989], ["N", 1.0, 0.3333, 0.4989], ["Ga", 0.1667, 0.6667, 0.455], ["Ga", 0.3333, 1.0, 0.455], ["Ga", 0.1667, 0.1667, 0.455], ["Ga", 0.3333, 0.5, 0.455], ["Ga", 0.5, 0.8333, 0.455], ["Ga", 0.5, 0.3333, 0.455], ["Ga", 0.6667, 0.6667, 0.455], ["Ga", 0.8333, 1.0, 0.455], ["Ga", 0.6667, 0.1667, 0.455], ["Ga", 0.8333, 0.5, 0.455], ["Ga", 0.0, 0.8333, 0.455], ["Ga", 1.0, 0.3333, 0.455], ["N", 0.0, 0.5, 0.4406], ["N", 0.1667, 0.8333, 0.4406], ["N", 0.0, 0.0, 0.4406], ["N", 0.1667, 0.3333, 0.4406], ["N", 0.3333, 0.6667, 0.4406], ["N", 0.3333, 0.1667, 0.4406], ["N", 0.5, 0.5, 0.4406], ["N", 0.6667, 0.8333, 0.4406], ["N", 0.5, 0.0, 0.4406], ["N", 0.6667, 0.3333, 0.4406], ["N", 0.8333, 0.6667, 0.4406], ["N", 0.8333, 0.1667, 0.4406], ["Ga", 0.0, 0.5, 0.3967], ["Ga", 0.1667, 0.8333, 0.3967], ["Ga", 0.0, 0.0, 0.3967], ["Ga", 0.1667, 0.3333, 0.3967], ["Ga", 0.3333, 0.6667, 0.3967], ["Ga", 0.3333, 0.1667, 0.3967], ["Ga", 0.5, 0.5, 0.3967], ["Ga", 0.6667, 0.8333, 0.3967], ["Ga", 0.5, 0.0, 0.3967], ["Ga", 0.6667, 0.3333, 0.3967], ["Ga", 0.8333, 0.6667, 0.3967], ["Ga", 0.8333, 0.1667, 0.3967], ["N", 0.1667, 0.6667, 0.3823], ["N", 0.3333, 1.0, 0.3823], ["N", 0.1667, 0.1667, 0.3823], ["N", 0.3333, 0.5, 0.3823], ["N", 0.5, 0.8333, 0.3823], ["N", 0.5, 0.3333, 0.3823], ["N", 0.6667, 0.6667, 0.3823], ["N", 0.8333, 1.0, 0.3823], ["N", 0.6667, 0.1667, 0.3823], ["N", 0.8333, 0.5, 0.3823], ["N", 0.0, 0.8333, 0.3823], ["N", 1.0, 0.3333, 0.3823], ["H", 0.3333, 1.0, 0.3594], ["H", 0.1667, 0.1667, 0.3594], ["H", 0.3333, 0.5, 0.3594], ["H", 0.5, 0.8333, 0.3594], ["H", 0.6667, 0.6667, 0.3594], ["H", 0.6667, 0.1667, 0.3594], ["H", 0.8333, 0.5, 0.3594], ["H", 0.0, 0.8333, 0.3594], ["H", 1.0, 0.3333, 0.3594], ["Ga", 0.0019, 0.5032, 0.9989], ["Ga", 0.1672, 0.8372, 0.0009], ["Ga", 0.9999, 0.0054, 0.9997], ["Ga", 0.1693, 0.337, 0.9979], ["Ga", 0.3356, 0.6721, 0.9985], ["Ga", 0.333, 0.1686, 0.9991], ["Ga", 0.4976, 0.5015, 0.0016], ["Ga", 0.6681, 0.8348, 0.0008], ["Ga", 0.5031, 0.0051, 0.0007], ["Ga", 0.669, 0.3396, 0.0022], ["Ga", 0.8373, 0.6708, 0.0024], ["Ga", 0.8317, 0.1702, 0.9982], ["N", 0.1686, 0.6683, 0.0139], ["N", 0.3354, 0.0038, 0.0142], ["N", 0.1674, 0.1714, 0.014], ["N", 0.3314, 0.5038, 0.0138], ["N", 0.5006, 0.8363, 0.0141], ["N", 0.4985, 0.3346, 0.0147], ["N", 0.667, 0.6672, 0.0149], ["N", 0.8337, 0.0057, 0.0143], ["N", 0.6687, 0.1716, 0.0145], ["N", 0.8379, 0.5032, 0.0154], ["N", 0.0011, 0.8407, 0.0149], ["N", 0.0012, 0.3352, 0.0124], ["Ga", 0.167, 0.6664, 0.0578], ["Ga", 0.3338, 0.0009, 0.0581], ["Ga", 0.1669, 0.1676, 0.0578], ["Ga", 0.3323, 0.5004, 0.0579], ["Ga", 0.4997, 0.8332, 0.0581], ["Ga", 0.4993, 0.3329, 0.0585], ["Ga", 0.6666, 0.6668, 0.0586], ["Ga", 0.8339, 0.0012, 0.058], ["Ga", 0.6675, 0.1669, 0.0583], ["Ga", 0.8346, 0.5003, 0.0588], ["Ga", 0.0004, 0.8349, 0.0585], ["Ga", 0.0002, 0.3334, 0.0572], ["N", 0.0, 0.5, 0.0727], ["N", 0.1667, 0.8333, 0.0727], ["N", 0.0, 0.0, 0.0727], ["N", 0.1667, 0.3333, 0.0727], ["N", 0.3333, 0.6667, 0.0727], ["N", 0.3333, 0.1667, 0.0727], ["N", 0.5, 0.5, 0.0727], ["N", 0.6667, 0.8333, 0.0727], ["N", 0.5, 0.0, 0.0727], ["N", 0.6667, 0.3333, 0.0727], ["N", 0.8333, 0.6667, 0.0727], ["N", 0.8333, 0.1667, 0.0727], ["Ga", 0.0, 0.5, 0.1166], ["Ga", 0.1667, 0.8333, 0.1166], ["Ga", 0.0, 0.0, 0.1166], ["Ga", 0.1667, 0.3333, 0.1166], ["Ga", 0.3333, 0.6667, 0.1166], ["Ga", 0.3333, 0.1667, 0.1166], ["Ga", 0.5, 0.5, 0.1166], ["Ga", 0.6667, 0.8333, 0.1166], ["Ga", 0.5, 0.0, 0.1166], ["Ga", 0.6667, 0.3333, 0.1166], ["Ga", 0.8333, 0.6667, 0.1166], ["Ga", 0.8333, 0.1667, 0.1166], ["N", 0.1667, 0.6667, 0.131], ["N", 0.3333, 1.0, 0.131], ["N", 0.1667, 0.1667, 0.131], ["N", 0.3333, 0.5, 0.131], ["N", 0.5, 0.8333, 0.131], ["N", 0.5, 0.3333, 0.131], ["N", 0.6667, 0.6667, 0.131], ["N", 0.8333, 1.0, 0.131], ["N", 0.6667, 0.1667, 0.131], ["N", 0.8333, 0.5, 0.131], ["N", 0.0, 0.8333, 0.131], ["N", 1.0, 0.3333, 0.131], ["Ga", 0.1667, 0.6667, 0.1749], ["Ga", 0.3333, 1.0, 0.1749], ["Ga", 0.1667, 0.1667, 0.1749], ["Ga", 0.3333, 0.5, 0.1749], ["Ga", 0.5, 0.8333, 0.1749], ["Ga", 0.5, 0.3333, 0.1749], ["Ga", 0.6667, 0.6667, 0.1749], ["Ga", 0.8333, 1.0, 0.1749], ["Ga", 0.6667, 0.1667, 0.1749], ["Ga", 0.8333, 0.5, 0.1749], ["Ga", 0.0, 0.8333, 0.1749], ["Ga", 1.0, 0.3333, 0.1749], ["N", 0.0, 0.5, 0.1893], ["N", 0.1667, 0.8333, 0.1893], ["N", 0.0, 0.0, 0.1893], ["N", 0.1667, 0.3333, 0.1893], ["N", 0.3333, 0.6667, 0.1893], ["N", 0.3333, 0.1667, 0.1893], ["N", 0.5, 0.5, 0.1893], ["N", 0.6667, 0.8333, 0.1893], ["N", 0.5, 0.0, 0.1893], ["N", 0.6667, 0.3333, 0.1893], ["N", 0.8333, 0.6667, 0.1893], ["N", 0.8333, 0.1667, 0.1893], ["Ga", 0.0, 0.5, 0.2332], ["Ga", 0.1667, 0.8333, 0.2332], ["Ga", 0.0, 0.0, 0.2332], ["Ga", 0.1667, 0.3333, 0.2332], ["Ga", 0.3333, 0.6667, 0.2332], ["Ga", 0.3333, 0.1667, 0.2332], ["Ga", 0.5, 0.5, 0.2332], ["Ga", 0.6667, 0.8333, 0.2332], ["Ga", 0.5, 0.0, 0.2332], ["Ga", 0.6667, 0.3333, 0.2332], ["Ga", 0.8333, 0.6667, 0.2332], ["Ga", 0.8333, 0.1667, 0.2332], ["N", 0.1667, 0.6667, 0.2476], ["N", 0.3333, 1.0, 0.2476], ["N", 0.1667, 0.1667, 0.2476], ["N", 0.3333, 0.5, 0.2476], ["N", 0.5, 0.8333, 0.2476], ["N", 0.5, 0.3333, 0.2476], ["N", 0.6667, 0.6667, 0.2476], ["N", 0.8333, 1.0, 0.2476], ["N", 0.6667, 0.1667, 0.2476], ["N", 0.8333, 0.5, 0.2476], ["N", 0.0, 0.8333, 0.2476], ["N", 1.0, 0.3333, 0.2476], ["H", 0.3333, 1.0, 0.2705], ["H", 0.1667, 0.1667, 0.2705], ["H", 0.3333, 0.5, 0.2705], ["H", 0.5, 0.8333, 0.2705], ["H", 0.6667, 0.6667, 0.2705], ["H", 0.6667, 0.1667, 0.2705], ["H", 0.8333, 0.5, 0.2705], ["H", 0.0, 0.8333, 0.2705], ["H", 1.0, 0.3333, 0.2705], ["O", 0.2436, 0.5268, 0.7792], ["O", 0.6271, 0.9438, 0.9067], ["O", 0.6763, 0.7112, 0.7227], ["Zr", 0.9179, 0.1634, 0.7571], ["Zn", 0.4953, 0.3408, 0.6901], ["Zr", 0.5885, 0.9648, 0.8075], ["O", 0.9351, 0.5447, 0.7962], ["O", 0.4502, 0.0297, 0.7993], ["Zr", 0.0832, 0.4985, 0.8096], ["O", 0.0101, 0.5001, 0.6732], ["O", 0.2421, 0.1389, 0.7352], ["O", 0.3193, 0.8546, 0.855], ["Zr", 0.5029, 0.6712, 0.6959], ["Zr", 0.064, 0.7846, 0.8091], ["O", 0.5854, 0.3539, 0.9085], ["O", 0.9527, 0.3312, 0.7829], ["O", 0.662, 0.3326, 0.6721], ["Zr", 0.4912, 0.3967, 0.8737], ["O", 0.668, 0.1546, 0.8356], ["O", 0.6739, 0.4168, 0.8498], ["O", 0.8931, 0.7554, 0.8492], ["O", 0.1745, 0.472, 0.9031], ["O", 0.179, 0.8144, 0.6739], ["O", 0.8189, 0.5269, 0.7304], ["Zr", 0.8663, 0.575, 0.8649], ["O", 0.4681, 0.7812, 0.7837], ["O", 0.0024, 0.5051, 0.9564], ["Zn", 1.0, 0.3454, 0.9325], ["Zr", 0.8519, 0.8564, 0.6957], ["Zr", 0.9874, 0.6466, 0.7004], ["O", 0.6747, 0.824, 0.6706], ["O", 0.1205, 0.6022, 0.7257], ["O", 0.4414, 0.8109, 0.7158], ["Zr", 0.0142, 0.6723, 0.9344], ["O", 0.6885, 0.8453, 0.9603], ["O", 0.9971, 0.0333, 0.9578], ["Zr", 0.8221, 0.18, 0.8633], ["Zr", 0.6167, 0.7808, 0.8785], ["Zr", 0.1575, 0.4604, 0.6996], ["O", 0.4047, 0.2453, 0.7878], ["O", 0.5199, 0.0206, 0.9588], ["O", 0.8434, 0.6543, 0.9612], ["Zr", 0.422, 0.6056, 0.8136], ["O", 0.5033, 0.1157, 0.7193], ["Zn", 0.1763, 0.158, 0.6922], ["O", 0.2842, 0.8937, 0.7412], ["O", 0.9831, 0.1622, 0.905], ["O", 0.3979, 0.2029, 0.8492], ["O", 0.1513, 0.8201, 0.9608], ["O", 0.4106, 0.7055, 0.8975], ["O", 0.3417, 0.168, 0.6726], ["O", 0.3096, 0.1652, 0.9582], ["O", 0.8259, 0.2562, 0.7298], ["Zr", 0.2132, 0.1573, 0.8147], ["O", 0.8132, 0.8596, 0.9005], ["O", 0.4582, 0.0617, 0.905], ["O", 0.1196, 0.316, 0.7337], ["Zr", 0.2986, 0.9974, 0.8739], ["O", 0.638, 0.2247, 0.7736], ["O", 0.6826, 0.4548, 0.7869], ["O", 0.1369, 0.958, 0.8413], ["O", 0.802, 0.9893, 0.8545], ["O", 0.1902, 0.7208, 0.7905], ["Zr", 0.6306, 0.2043, 0.9293], ["O", 0.3448, 0.5449, 0.7262], ["Zr", 0.6532, 0.5566, 0.7526], ["Zr", 0.8136, 0.9941, 0.9333], ["Zr", 0.6929, 0.1911, 0.6936], ["Zr", 0.4016, 0.0945, 0.7597], ["O", 0.3571, 0.6852, 0.9558], ["O", 0.1377, 0.0101, 0.8992], ["O", 0.3196, 0.6226, 0.6709], ["O", 0.4987, 0.552, 0.777], ["Zr", 0.5763, 0.2694, 0.8138], ["Zr", 0.3076, 0.3771, 0.7588], ["O", 0.7508, 0.0325, 0.7813], ["O", 0.5552, 0.5849, 0.9056], ["O", 0.0584, 0.6398, 0.8431], ["O", 0.8207, 0.176, 0.9555], ["Zr", 0.4233, 0.8673, 0.9267], ["O", 0.5172, 0.5609, 0.8491], ["O", 0.8602, 0.6879, 0.6716], ["O", 0.0961, 0.1631, 0.8499], ["O", 0.2293, 0.8035, 0.9085], ["O", 0.9342, 0.7955, 0.7802], ["O", 0.0639, 0.1285, 0.7814], ["O", 0.9837, 0.3491, 0.847], ["O", 0.0084, 0.007, 0.6707], ["Zr", 0.357, 0.5274, 0.9275], ["O", 0.8234, 0.1645, 0.6698], ["O", 0.4916, 0.3982, 0.7321], ["O", 0.9979, 0.8223, 0.7188], ["O", 0.6678, 0.3555, 0.9605], ["O", 0.1813, 0.3482, 0.9549], ["Zr", 0.3642, 0.9259, 0.6982], ["O", 0.8266, 0.6204, 0.9062], ["Zr", 0.3028, 0.7127, 0.7548], ["Zr", 0.0563, 0.9643, 0.7537], ["Zr", 0.2048, 0.6536, 0.8753], ["O", 0.492, 0.5055, 0.9598], ["O", 0.7873, 0.2607, 0.9009], ["Zr", 0.9723, 0.9624, 0.8677], ["O", 0.5286, 0.0141, 0.6692], ["O", 0.312, 0.333, 0.9009], ["O", 0.1978, 0.9875, 0.7868], ["O", 0.2536, 0.5618, 0.8403], ["O", 0.0101, 0.5689, 0.8952], ["O", 0.9136, 0.0045, 0.73], ["O", 0.2837, 0.3639, 0.8077], ["Zn", 0.132, 0.3253, 0.873], ["Zr", 0.6647, 0.5259, 0.9366], ["O", 0.5055, 0.5114, 0.6717], ["Zr", 0.8218, 0.3991, 0.7642], ["Zr", 0.1727, 0.1633, 0.9312], ["O", 0.5478, 0.8025, 0.838], ["O", 0.1652, 0.3176, 0.6719]]}, "structure_after_r2scan": {"lattice_angstrom": [[9.567, 5.524, 0.0], [-9.567, 5.524, 0.0], [0.0, 0.0, 44.541]], "sites_fractional": [["Ga", 0.0, 0.4953, 0.631], ["Ga", 0.1672, 0.829, 0.6317], ["Ga", 0.0024, 0.9995, 0.6293], ["Ga", 0.1678, 0.3282, 0.6301], ["Ga", 0.3283, 0.657, 0.6299], ["Ga", 0.3349, 0.1644, 0.6307], ["Ga", 0.5001, 0.4995, 0.6301], ["Ga", 0.6679, 0.8321, 0.6292], ["Ga", 0.5042, 0.9996, 0.6282], ["Ga", 0.6665, 0.3328, 0.6299], ["Ga", 0.8349, 0.6658, 0.6302], ["Ga", 0.8346, 0.1645, 0.6295], ["N", 0.1653, 0.663, 0.616], ["N", 0.3333, 0.9962, 0.6163], ["N", 0.1689, 0.1639, 0.6153], ["N", 0.3329, 0.4947, 0.6149], ["N", 0.4977, 0.8274, 0.6161], ["N", 0.5006, 0.3327, 0.6159], ["N", 0.6685, 0.6651, 0.6155], ["N", 0.8341, 0.9979, 0.6152], ["N", 0.6685, 0.1679, 0.6147], ["N", 0.8348, 0.4987, 0.6164], ["N", 0.0032, 0.8319, 0.616], ["N", 0.0021, 0.3316, 0.6158], ["Ga", 0.1664, 0.6664, 0.5721], ["Ga", 0.3326, 0.9994, 0.5722], ["Ga", 0.1672, 0.1667, 0.5717], ["Ga", 0.3332, 0.499, 0.5716], ["Ga", 0.4994, 0.8321, 0.5718], ["Ga", 0.4999, 0.3333, 0.572], ["Ga", 0.667, 0.6662, 0.5718], ["Ga", 0.8336, 1.0, 0.5716], ["Ga", 0.6672, 0.1674, 0.5714], ["Ga", 0.8338, 0.4999, 0.5721], ["Ga", 0.0008, 0.8332, 0.5721], ["Ga", 0.0006, 0.3335, 0.572], ["N", 0.0, 0.5, 0.5572], ["N", 0.1667, 0.8333, 0.5572], ["N", 0.0, 0.0, 0.5572], ["N", 0.1667, 0.3333, 0.5572], ["N", 0.3333, 0.6667, 0.5572], ["N", 0.3333, 0.1667, 0.5572], ["N", 0.5, 0.5, 0.5572], ["N", 0.6667, 0.8333, 0.5572], ["N", 0.5, 0.0, 0.5572], ["N", 0.6667, 0.3333, 0.5572], ["N", 0.8333, 0.6667, 0.5572], ["N", 0.8333, 0.1667, 0.5572], ["Ga", 0.0, 0.5, 0.5133], ["Ga", 0.1667, 0.8333, 0.5133], ["Ga", 0.0, 0.0, 0.5133], ["Ga", 0.1667, 0.3333, 0.5133], ["Ga", 0.3333, 0.6667, 0.5133], ["Ga", 0.3333, 0.1667, 0.5133], ["Ga", 0.5, 0.5, 0.5133], ["Ga", 0.6667, 0.8333, 0.5133], ["Ga", 0.5, 0.0, 0.5133], ["Ga", 0.6667, 0.3333, 0.5133], ["Ga", 0.8333, 0.6667, 0.5133], ["Ga", 0.8333, 0.1667, 0.5133], ["N", 0.1667, 0.6667, 0.4989], ["N", 0.3333, 1.0, 0.4989], ["N", 0.1667, 0.1667, 0.4989], ["N", 0.3333, 0.5, 0.4989], ["N", 0.5, 0.8333, 0.4989], ["N", 0.5, 0.3333, 0.4989], ["N", 0.6667, 0.6667, 0.4989], ["N", 0.8333, 1.0, 0.4989], ["N", 0.6667, 0.1667, 0.4989], ["N", 0.8333, 0.5, 0.4989], ["N", 0.0, 0.8333, 0.4989], ["N", 1.0, 0.3333, 0.4989], ["Ga", 0.1667, 0.6667, 0.455], ["Ga", 0.3333, 1.0, 0.455], ["Ga", 0.1667, 0.1667, 0.455], ["Ga", 0.3333, 0.5, 0.455], ["Ga", 0.5, 0.8333, 0.455], ["Ga", 0.5, 0.3333, 0.455], ["Ga", 0.6667, 0.6667, 0.455], ["Ga", 0.8333, 1.0, 0.455], ["Ga", 0.6667, 0.1667, 0.455], ["Ga", 0.8333, 0.5, 0.455], ["Ga", 0.0, 0.8333, 0.455], ["Ga", 1.0, 0.3333, 0.455], ["N", 0.0, 0.5, 0.4406], ["N", 0.1667, 0.8333, 0.4406], ["N", 0.0, 0.0, 0.4406], ["N", 0.1667, 0.3333, 0.4406], ["N", 0.3333, 0.6667, 0.4406], ["N", 0.3333, 0.1667, 0.4406], ["N", 0.5, 0.5, 0.4406], ["N", 0.6667, 0.8333, 0.4406], ["N", 0.5, 0.0, 0.4406], ["N", 0.6667, 0.3333, 0.4406], ["N", 0.8333, 0.6667, 0.4406], ["N", 0.8333, 0.1667, 0.4406], ["Ga", 0.0, 0.5, 0.3967], ["Ga", 0.1667, 0.8333, 0.3967], ["Ga", 0.0, 0.0, 0.3967], ["Ga", 0.1667, 0.3333, 0.3967], ["Ga", 0.3333, 0.6667, 0.3967], ["Ga", 0.3333, 0.1667, 0.3967], ["Ga", 0.5, 0.5, 0.3967], ["Ga", 0.6667, 0.8333, 0.3967], ["Ga", 0.5, 0.0, 0.3967], ["Ga", 0.6667, 0.3333, 0.3967], ["Ga", 0.8333, 0.6667, 0.3967], ["Ga", 0.8333, 0.1667, 0.3967], ["N", 0.1667, 0.6667, 0.3823], ["N", 0.3333, 1.0, 0.3823], ["N", 0.1667, 0.1667, 0.3823], ["N", 0.3333, 0.5, 0.3823], ["N", 0.5, 0.8333, 0.3823], ["N", 0.5, 0.3333, 0.3823], ["N", 0.6667, 0.6667, 0.3823], ["N", 0.8333, 1.0, 0.3823], ["N", 0.6667, 0.1667, 0.3823], ["N", 0.8333, 0.5, 0.3823], ["N", 0.0, 0.8333, 0.3823], ["N", 1.0, 0.3333, 0.3823], ["H", 0.3333, 1.0, 0.3594], ["H", 0.1667, 0.1667, 0.3594], ["H", 0.3333, 0.5, 0.3594], ["H", 0.5, 0.8333, 0.3594], ["H", 0.6667, 0.6667, 0.3594], ["H", 0.6667, 0.1667, 0.3594], ["H", 0.8333, 0.5, 0.3594], ["H", 0.0, 0.8333, 0.3594], ["H", 1.0, 0.3333, 0.3594], ["Ga", 0.0005, 0.5025, 0.999], ["Ga", 0.1647, 0.8354, 0.0007], ["Ga", 0.9981, 0.0046, 0.9995], ["Ga", 0.1679, 0.336, 0.9979], ["Ga", 0.3342, 0.6713, 0.9987], ["Ga", 0.3312, 0.1674, 0.9988], ["Ga", 0.4958, 0.5005, 0.0016], ["Ga", 0.6666, 0.8343, 0.001], ["Ga", 0.5016, 0.0041, 0.0005], ["Ga", 0.6675, 0.3384, 0.0018], ["Ga", 0.8351, 0.6697, 0.0019], ["Ga", 0.8307, 0.1695, 0.9981], ["N", 0.1673, 0.6676, 0.0141], ["N", 0.3336, 0.0025, 0.014], ["N", 0.1661, 0.1704, 0.0139], ["N", 0.33, 0.5032, 0.0139], ["N", 0.4993, 0.8358, 0.0142], ["N", 0.4972, 0.3335, 0.0145], ["N", 0.6656, 0.6664, 0.0149], ["N", 0.8327, 0.0052, 0.0144], ["N", 0.6675, 0.1708, 0.0144], ["N", 0.8362, 0.5025, 0.0152], ["N", 0.999, 0.8394, 0.0147], ["N", 0.0001, 0.3346, 0.0125], ["Ga", 0.1669, 0.6664, 0.0579], ["Ga", 0.3335, 0.0007, 0.0579], ["Ga", 0.1666, 0.1674, 0.0577], ["Ga", 0.332, 0.5003, 0.058], ["Ga", 0.4995, 0.8333, 0.0581], ["Ga", 0.4991, 0.3328, 0.0583], ["Ga", 0.6666, 0.6667, 0.0586], ["Ga", 0.8338, 0.0013, 0.058], ["Ga", 0.6673, 0.167, 0.0582], ["Ga", 0.8343, 0.5003, 0.0586], ["Ga", 0.0001, 0.8348, 0.0584], ["Ga", 0.0001, 0.3333, 0.0572], ["N", 0.0, 0.5, 0.0727], ["N", 0.1667, 0.8333, 0.0727], ["N", 0.0, 0.0, 0.0727], ["N", 0.1667, 0.3333, 0.0727], ["N", 0.3333, 0.6667, 0.0727], ["N", 0.3333, 0.1667, 0.0727], ["N", 0.5, 0.5, 0.0727], ["N", 0.6667, 0.8333, 0.0727], ["N", 0.5, 0.0, 0.0727], ["N", 0.6667, 0.3333, 0.0727], ["N", 0.8333, 0.6667, 0.0727], ["N", 0.8333, 0.1667, 0.0727], ["Ga", 0.0, 0.5, 0.1166], ["Ga", 0.1667, 0.8333, 0.1166], ["Ga", 0.0, 0.0, 0.1166], ["Ga", 0.1667, 0.3333, 0.1166], ["Ga", 0.3333, 0.6667, 0.1166], ["Ga", 0.3333, 0.1667, 0.1166], ["Ga", 0.5, 0.5, 0.1166], ["Ga", 0.6667, 0.8333, 0.1166], ["Ga", 0.5, 0.0, 0.1166], ["Ga", 0.6667, 0.3333, 0.1166], ["Ga", 0.8333, 0.6667, 0.1166], ["Ga", 0.8333, 0.1667, 0.1166], ["N", 0.1667, 0.6667, 0.131], ["N", 0.3333, 1.0, 0.131], ["N", 0.1667, 0.1667, 0.131], ["N", 0.3333, 0.5, 0.131], ["N", 0.5, 0.8333, 0.131], ["N", 0.5, 0.3333, 0.131], ["N", 0.6667, 0.6667, 0.131], ["N", 0.8333, 1.0, 0.131], ["N", 0.6667, 0.1667, 0.131], ["N", 0.8333, 0.5, 0.131], ["N", 0.0, 0.8333, 0.131], ["N", 1.0, 0.3333, 0.131], ["Ga", 0.1667, 0.6667, 0.1749], ["Ga", 0.3333, 1.0, 0.1749], ["Ga", 0.1667, 0.1667, 0.1749], ["Ga", 0.3333, 0.5, 0.1749], ["Ga", 0.5, 0.8333, 0.1749], ["Ga", 0.5, 0.3333, 0.1749], ["Ga", 0.6667, 0.6667, 0.1749], ["Ga", 0.8333, 1.0, 0.1749], ["Ga", 0.6667, 0.1667, 0.1749], ["Ga", 0.8333, 0.5, 0.1749], ["Ga", 0.0, 0.8333, 0.1749], ["Ga", 1.0, 0.3333, 0.1749], ["N", 0.0, 0.5, 0.1893], ["N", 0.1667, 0.8333, 0.1893], ["N", 0.0, 0.0, 0.1893], ["N", 0.1667, 0.3333, 0.1893], ["N", 0.3333, 0.6667, 0.1893], ["N", 0.3333, 0.1667, 0.1893], ["N", 0.5, 0.5, 0.1893], ["N", 0.6667, 0.8333, 0.1893], ["N", 0.5, 0.0, 0.1893], ["N", 0.6667, 0.3333, 0.1893], ["N", 0.8333, 0.6667, 0.1893], ["N", 0.8333, 0.1667, 0.1893], ["Ga", 0.0, 0.5, 0.2332], ["Ga", 0.1667, 0.8333, 0.2332], ["Ga", 0.0, 0.0, 0.2332], ["Ga", 0.1667, 0.3333, 0.2332], ["Ga", 0.3333, 0.6667, 0.2332], ["Ga", 0.3333, 0.1667, 0.2332], ["Ga", 0.5, 0.5, 0.2332], ["Ga", 0.6667, 0.8333, 0.2332], ["Ga", 0.5, 0.0, 0.2332], ["Ga", 0.6667, 0.3333, 0.2332], ["Ga", 0.8333, 0.6667, 0.2332], ["Ga", 0.8333, 0.1667, 0.2332], ["N", 0.1667, 0.6667, 0.2476], ["N", 0.3333, 1.0, 0.2476], ["N", 0.1667, 0.1667, 0.2476], ["N", 0.3333, 0.5, 0.2476], ["N", 0.5, 0.8333, 0.2476], ["N", 0.5, 0.3333, 0.2476], ["N", 0.6667, 0.6667, 0.2476], ["N", 0.8333, 1.0, 0.2476], ["N", 0.6667, 0.1667, 0.2476], ["N", 0.8333, 0.5, 0.2476], ["N", 0.0, 0.8333, 0.2476], ["N", 1.0, 0.3333, 0.2476], ["H", 0.3333, 1.0, 0.2705], ["H", 0.1667, 0.1667, 0.2705], ["H", 0.3333, 0.5, 0.2705], ["H", 0.5, 0.8333, 0.2705], ["H", 0.6667, 0.6667, 0.2705], ["H", 0.6667, 0.1667, 0.2705], ["H", 0.8333, 0.5, 0.2705], ["H", 0.0, 0.8333, 0.2705], ["H", 1.0, 0.3333, 0.2705], ["O", 0.2402, 0.5207, 0.7801], ["O", 0.6221, 0.9403, 0.9071], ["O", 0.671, 0.7048, 0.7227], ["Zr", 0.9159, 0.1614, 0.757], ["Zn", 0.4888, 0.3375, 0.6905], ["Zr", 0.5847, 0.9645, 0.8075], ["O", 0.9165, 0.5302, 0.8], ["O", 0.4446, 0.0319, 0.8015], ["Zr", 0.0766, 0.4955, 0.8102], ["O", 0.0066, 0.4973, 0.6731], ["O", 0.2344, 0.1177, 0.7333], ["O", 0.3148, 0.8509, 0.8553], ["Zr", 0.4981, 0.6679, 0.6965], ["Zr", 0.0574, 0.7801, 0.8093], ["O", 0.571, 0.3446, 0.9087], ["O", 0.9521, 0.3311, 0.7824], ["O", 0.6579, 0.3302, 0.6723], ["Zr", 0.4857, 0.3949, 0.8733], ["O", 0.6688, 0.1531, 0.8357], ["O", 0.6622, 0.4112, 0.8499], ["O", 0.8872, 0.7486, 0.8495], ["O", 0.1678, 0.4685, 0.904], ["O", 0.1769, 0.8129, 0.6739], ["O", 0.8131, 0.5203, 0.7313], ["Zr", 0.8607, 0.5665, 0.8639], ["O", 0.4595, 0.7811, 0.7841], ["O", 0.9987, 0.5036, 0.9567], ["Zn", 0.9951, 0.343, 0.9328], ["Zr", 0.8471, 0.8506, 0.6961], ["Zr", 0.9799, 0.6388, 0.7012], ["O", 0.6707, 0.8202, 0.671], ["O", 0.1138, 0.5955, 0.7258], ["O", 0.436, 0.8065, 0.7152], ["Zr", 0.0071, 0.6676, 0.9343], ["O", 0.683, 0.8447, 0.9606], ["O", 0.9929, 0.0308, 0.9578], ["Zr", 0.8214, 0.1756, 0.8638], ["Zr", 0.6116, 0.7766, 0.8781], ["Zr", 0.1541, 0.4563, 0.6994], ["O", 0.3946, 0.2405, 0.7871], ["O", 0.5151, 0.0183, 0.9587], ["O", 0.8364, 0.6513, 0.9607], ["Zr", 0.4187, 0.6052, 0.8145], ["O", 0.4979, 0.1142, 0.7195], ["Zn", 0.1725, 0.1523, 0.6922], ["O", 0.2846, 0.8878, 0.7421], ["O", 0.976, 0.1577, 0.9048], ["O", 0.3896, 0.1984, 0.8494], ["O", 0.1451, 0.8145, 0.9607], ["O", 0.4053, 0.7014, 0.8978], ["O", 0.3382, 0.1657, 0.6722], ["O", 0.3064, 0.1628, 0.9579], ["O", 0.8199, 0.2503, 0.7305], ["Zr", 0.2087, 0.1537, 0.8156], ["O", 0.8074, 0.8539, 0.901], ["O", 0.452, 0.0552, 0.9047], ["O", 0.1184, 0.3111, 0.7332], ["Zr", 0.2913, 0.9912, 0.8741], ["O", 0.6297, 0.2143, 0.7737], ["O", 0.67, 0.4427, 0.7866], ["O", 0.131, 0.9537, 0.8416], ["O", 0.7943, 0.9808, 0.8552], ["O", 0.1725, 0.7058, 0.7892], ["Zr", 0.6221, 0.1996, 0.9287], ["O", 0.3391, 0.5442, 0.7269], ["Zr", 0.6442, 0.5498, 0.7531], ["Zr", 0.8078, 0.9904, 0.9333], ["Zr", 0.6872, 0.1885, 0.6941], ["Zr", 0.3952, 0.0897, 0.7599], ["O", 0.3531, 0.683, 0.9561], ["O", 0.13, 0.0055, 0.8995], ["O", 0.3152, 0.6173, 0.6709], ["O", 0.4944, 0.5517, 0.7775], ["Zr", 0.5668, 0.2597, 0.8143], ["Zr", 0.3001, 0.3745, 0.761], ["O", 0.7523, 0.0313, 0.7822], ["O", 0.5462, 0.5773, 0.9059], ["O", 0.0576, 0.64, 0.8435], ["O", 0.8201, 0.1741, 0.9556], ["Zr", 0.4181, 0.8635, 0.9267], ["O", 0.5189, 0.5683, 0.8501], ["O", 0.8558, 0.6829, 0.6718], ["O", 0.0832, 0.1556, 0.8495], ["O", 0.2234, 0.8001, 0.9086], ["O", 0.9276, 0.7896, 0.7804], ["O", 0.0751, 0.1392, 0.7801], ["O", 0.9805, 0.3475, 0.8479], ["O", 0.0016, 0.0015, 0.6708], ["Zr", 0.3519, 0.5248, 0.9279], ["O", 0.8189, 0.1653, 0.6699], ["O", 0.4806, 0.3929, 0.7325], ["O", 0.9937, 0.8158, 0.7192], ["O", 0.6636, 0.3515, 0.9602], ["O", 0.1783, 0.345, 0.9551], ["Zr", 0.3584, 0.9239, 0.6986], ["O", 0.8147, 0.607, 0.9053], ["Zr", 0.2973, 0.705, 0.7544], ["Zr", 0.0522, 0.9591, 0.7537], ["Zr", 0.1994, 0.6494, 0.8758], ["O", 0.4871, 0.5026, 0.9601], ["O", 0.7788, 0.2548, 0.9004], ["Zr", 0.9654, 0.9557, 0.8679], ["O", 0.5227, 0.0118, 0.6695], ["O", 0.3022, 0.3278, 0.9], ["O", 0.1911, 0.9813, 0.7872], ["O", 0.2495, 0.5613, 0.8406], ["O", 0.0039, 0.5645, 0.8952], ["O", 0.9074, 0.9979, 0.7306], ["O", 0.2866, 0.3645, 0.8108], ["Zn", 0.129, 0.3206, 0.8736], ["Zr", 0.6576, 0.52, 0.9363], ["O", 0.5011, 0.5088, 0.6717], ["Zr", 0.8129, 0.3918, 0.7653], ["Zr", 0.1681, 0.1598, 0.9312], ["O", 0.5426, 0.8043, 0.838], ["O", 0.1614, 0.3138, 0.6717]]}, "definitions": "The barrier for holes is the channel's valence edge less the insulator's, and that for electrons is the insulator's conduction edge less the channel's. By our own rule, the glass's valence edge passes over one filled level for every 20 anions, which in oxides usually puts it 0.2 to 0.7 eV under the highest, and with nitrogen can put it further. Its conduction edge passes over up to as many empty levels that are spread over fewer than ten atoms.", "run_times": ["r²SCAN and HSE06 on the channel's crystal (4 atoms): 11 s on 16 vCPUs (Intel Xeon).", "melt, quench and vibrations of the glass with PET-MAD, 6 runs (104 atoms): 1,054 to 2,416 s each on 4 vCPUs (AMD EPYC, Intel Xeon).", "r²SCAN relaxation of the glass in the DFT code, 6 runs (104 atoms): 164 to 324 s each on 16 vCPUs (AMD EPYC, Intel Xeon).", "levels of the glass in the DFT code, once with HSE06 and twice with dielectric-dependent PBE0, 6 runs (104 atoms): 260 to 695 s each on 16 vCPUs (AMD EPYC, Intel Xeon).", "melt and quench of the insulator on the channel with PET-MAD, 10 runs (284 atoms): 1,395 to 2,410 s each on 16 vCPUs (AMD EPYC).", "r²SCAN relaxation of the stack in the DFT code, 10 runs (374 atoms): 320 to 895 s each on 16 vCPUs (AMD EPYC, Intel Xeon)."]}